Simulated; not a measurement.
{"formula": "Ra3VO5", "space_group": "I4/mcm", "property": "effective masses", "method": {"name": "r²SCAN+U without spin–orbit coupling or phonons, as the bare bands' conductivity masses, averaged over each edge's carriers at 300 K", "program": "The DFT code and BoltzTraP2 26.3.1"}, "notes": ["A carrier's mass is the harmonic mean over directions.", "The distance to the next band is the least at one k-point, among the states within 0.1 eV of the edge.", "The moments are held in their order, which a real crystal may have lost at 300 K. Another order, even of nearly the same energy, can halve or double a heavy mass.", "These masses can depend strongly on the U, and with the same U two codes differed by a quarter in one of our tests. Real carriers in such a crystal may hop as small polarons, which are left out.", "Coordinates of k are in the reciprocal axes of the conventional cell.", "The remaining notes are on the crystal's structure and ground state.", "Nearly all the compounds of Ra from which the hull is built are copies of like elements' compounds, so a missing competing phase is likelier than usual.", "r²SCAN+U can choose the wrong magnetic order, or give one to a crystal that really has none.", "A U can give moments to a compound with one d electron that really has none, as it does the metal SrVO₃, and VO₂, whose ions really pair."], "caution": "Some of these results are doubtful; see the notes after them.", "values": {"electron_mass_mₑ": 6.1, "electron_masses_by_direction_mₑ": {"in the ab plane": 5.5, "along c": 7.6}, "electron_density_of_states_mass_mₑ": 5.4, "effective_density_of_conduction_states_at_300_K_per_cm3": 3.1e+20, "conduction_bottom_at": "Γ", "distance_to_the_next_conduction_band_of_its_spin_eV": 0.47, "hole_mass_mₑ": 37, "hole_masses_by_direction_mₑ": {"in the ab plane": 39, "along c": 34}, "hole_density_of_states_mass_mₑ": 23, "effective_density_of_valence_states_at_300_K_per_cm3": 2.8e+21, "valence_top_at": "zone-boundary point k = (0.5, 0.5, 0.5)", "distance_to_the_next_valence_band_of_its_spin_eV": 1.37}, "structure": {"cell": {"a": 7.506, "c": 12.083}, "sites": [["Ra", "4a", 0, 0, 0.25], ["Ra", "8h", 0.1811, 0.6811, 0], ["V", "4b", 0, 0.5, 0.25], ["O", "4c", 0, 0, 0], ["O", "16l", 0.1323, 0.6323, 0.3422]], "relaxed_in": "r²SCAN+U (U = 1 eV on V)", "starting_structure": "a guess, made by putting other elements into another crystal's structure, with its cell estimated from like compounds, by learned potentials and a fit to DFT's volumes"}, "ground_state": {"method": "r²SCAN+U", "program": "dft", "energy_above_hull_meV_per_atom": 0, "magnetic_order": "antiferromagnetic", "kind_of_order_is_decided_in_this_method": false}, "notes_on_the_results": {"notes": ["HSE06 puts the conduction bottom near k = (0, 0, 0.5), so the electrons' masses may differ from these.", "The gap of these bands, 1.06 eV, is well under HSE06's, 2.58, but HSE06 can overstate the gaps of such compounds, so either may be the nearer.", "The remaining notes are on the crystal's structure and ground state.", "The magnetic order is undecided, since the lowest states are too close to rank with confidence.", "The gap depends on the order: in r²SCAN+U and on the same k-points, another state, with a net moment of 1.0 μB per formula unit, has a gap that is 0.20 eV narrower."], "on_the_method": {"known_error": "We have no test on magnets or on bands as narrow as its electrons' and holes', whose masses depend strongly on the functional and the U, and whose real carriers often hop as small polarons."}}, "run_times": {"this_property": ["r²SCAN+U single point with band energies, 4 runs (18 atoms, 5×5×5 k-mesh, spin-polarised): from 25 s (bands at 27 k-points) to 7.3 min (bands at 320 k-points) on 16 vCPUs, summing to 17 min.", "BoltzTraP2, band interpolation and Boltzmann transport (18 atoms, 6 bands, 109 irreducible k-points): 3 s on 4 vCPUs (Intel Xeon).", "Together these used 4.6 vCPU-hours."]}}